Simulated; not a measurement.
{"series": "dmap* → CH3N(CH3)CH2C(CH3)O* + H* (dmap is 1-dimethylamino-2-propoxide, C5H12NO) on NiSi(111)", "what_changes": "the layer that covers the face", "about": "These values are gathered from the members' own records, and the series may have further members that aren't given here. A pair of members is compared in the methods that have both. The methods disagree on it if two put it in opposite orders, each by more than any stated margin, and it's otherwise too close to tell if one is within that margin. Signs are counted likewise. A percentage is null where the mean size is within the margin. Agreement between methods doesn't show that they're right.", "quantities": [{"quantity": "the top above the reactants, in eV", "methods_and_checks": ["Plane-wave PAW DFT. rev-vdW-DF2 made the structures and vibrations, from starts that learned potentials proposed, and r²SCAN+rVV10, optB88-vdW and RPBE are single points on those structures. optB88-vdW is close kin to rev-vdW-DF2, so their agreement shows little. RPBE has no dispersion, so it binds large fragments too weakly, to the slab and to each other. A star marks what is adsorbed. Energies are electronic, with no zero-point energy unless they say so. PET-MAD ran with D3 dispersion. A covered cell keeps its whole layer, and no barrier to getting through that is counted. Against 15 barriers of small molecules on Ru, Rh, Ir and NiAl, derived from measurements (three are those of functionals that match molecular beams, one of them RPBE), the mean absolute error was 0.41 eV (46% of the mean size) in rev-vdW-DF2, 0.50 (55%) in r²SCAN+rVV10, 0.35 (39%) in optB88-vdW and 0.16 (18%) in RPBE. On average rev-vdW-DF2 put the 7 from the gas 0.56 eV (77%) too low, the 5 splittings on the surface 0.29 eV (31%) too low and the 3 recombinations 0.28 eV (22%) too high. In rev-vdW-DF2, 29 differences between them of over 0.2 eV (0.87 on average) were 58% off, and 86% had the right sign. So rev-vdW-DF2 missed our pass mark (0.2 eV and 25%, with differences under 50% off and 85% right in sign). RPBE met it. Trends between faces are barely tested. No measured case had a halogen, a precursor or a large ligand, or was on Mo or a silicide. That check is of clean faces. Among spectators only two values were checked, water's binding among O on Ru and CO's barrier to burning among O on Rh (with 0.44 of a layer, against the measured 0.5), and the mean absolute error was 0.18 eV (20% of the mean size) in rev-vdW-DF2, 0.33 (37%) in r²SCAN+rVV10, 0.18 (21%) in optB88-vdW and 0.27 (30%) in RPBE. These are too few for a pass."], "members": [{"member": "none", "rev-vdW-DF2": 1.37, "r²SCAN+rVV10": 1.34, "optB88-vdW": 1.51, "RPBE": 1.61}, {"member": "O*, 12 in the cell, or 10.4 a nm²", "note": "Its own record lists doubts. ", "rev-vdW-DF2": 1.8, "r²SCAN+rVV10": 1.89, "optB88-vdW": 1.89, "RPBE": 1.93}], "agreement": {"margin": 0.05, "all methods but RPBE": {"on_each_member's_sign": {"agree": 2, "disagree": 0}, "on_each_pair's_order": {"agree": 1, "disagree": 0}}, "all methods": {"on_each_member's_sign": {"agree": 2, "disagree": 0}, "on_each_pair's_order": {"agree": 1, "disagree": 0}}, "r²SCAN+rVV10 against rev-vdW-DF2": {"on_each_member's_sign": {"agree": 2, "disagree": 0}, "on_each_pair's_order": {"agree": 1, "disagree": 0}, "mean_difference": 0.03, "mean_absolute_difference_as_percent_of_the_mean_size": 3.8, "mean_absolute_difference_in_changes_between_members_as_percent_of_their_mean_size": 27.9}, "optB88-vdW against rev-vdW-DF2": {"on_each_member's_sign": {"agree": 2, "disagree": 0}, "on_each_pair's_order": {"agree": 1, "disagree": 0}, "mean_difference": 0.115, "mean_absolute_difference_as_percent_of_the_mean_size": 7.3, "mean_absolute_difference_in_changes_between_members_as_percent_of_their_mean_size": 11.6}, "RPBE against rev-vdW-DF2": {"on_each_member's_sign": {"agree": 2, "disagree": 0}, "on_each_pair's_order": {"agree": 1, "disagree": 0}, "mean_difference": 0.185, "mean_absolute_difference_as_percent_of_the_mean_size": 11.7, "mean_absolute_difference_in_changes_between_members_as_percent_of_their_mean_size": 25.6}}}]}